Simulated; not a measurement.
{"formula": "CsLa2CuS4", "space_group": "Cmcm", "property": "refractive index and optical absorption", "method": {"name": "r²SCAN+rVV10 by independent particles, moved to HSE06's gap, without excitons, local fields, phonons or spin–orbit coupling", "program": "dft", "known_error": "In our tests on 54 crystals with direct gaps over 1.2 eV, it missed the refractive index measured below the gap by 3% on average, while Abbe numbers were about a quarter too high, and absorption near the edge was often only half the measured."}, "notes": ["r²SCAN+rVV10 misplaces the f levels of La, so the transitions from or to them are unreliable.", "The onsets share the error of HSE06's gap. In our tests on 80 compounds of Cu or Ag, HSE06 missed the measured gap by 0.35 eV on average, and was usually too narrow.", "Coordinates of k are in the reciprocal axes of the conventional cell.", "The remaining notes are on the crystal's structure and ground state.", "r²SCAN+rVV10 puts Cu's and Ag's filled d levels too high, so such a compound's gap is typically 0.6 to 1.1 eV too narrow, and can close."], "caution": "Some of these results are doubtful; see the notes after them.", "structure": {"cell": {"a": 4.165, "b": 14.574, "c": 14.174}, "sites": [["Cs", "4c", 0, 0.1023, 0.25], ["La", "8f", 0, 0.3655, 0.0592], ["Cu", "4c", 0, 0.8306, 0.25], ["S", "4a", 0, 0, 0], ["S", "4c", 0, 0.415, 0.25], ["S", "8f", 0, 0.2575, 0.6124]], "relaxed_in": "r²SCAN+rVV10", "starting_structure": "a calculated one, made by putting other elements into a structure from the Materials Project or the Crystallography Open Database and relaxing it with the learned potential PET-OMat"}, "values": {"refractive_index_at_long_wavelengths": 2.35, "electronic_permittivity": 5.5, "refractive_index_at_589_nm": 2.51, "refractive_index_at_589_nm_by_polarisation": {"along a": 2.5, "along b": 2.42, "along c": 2.59}, "birefringence_at_long_wavelengths": 0.125, "birefringence_at_589_nm": 0.167, "abbe_number": null, "onset_of_direct_absorption_at_1_per_μm_eV": 3.19, "onset_above_band_gap_eV": 1.23, "onset_of_direct_absorption_at_10_per_μm_eV": 3.5, "direct_absorption_at_589_nm_per_μm": 0.35, "efficiency_of_an_ideal_solar_cell_0.5_μm_thick_by_direct_absorption_percent": 7.9}, "ground_state": {"method": "r²SCAN+rVV10", "program": "dft", "energy_above_hull_meV_per_atom": 0, "magnetic_order": "none"}, "notes_on_the_results": {"notes": ["Every transition is moved up by 0.76 eV, which makes the least direct gap 2.00 eV, as in HSE06. The band gap in HSE06 is 1.96 eV, and without phonons nothing is absorbed between the two.", "The transition across r²SCAN+rVV10's least direct gap, at the zone-boundary point k = (0, 1, 0), is forbidden or nearly so: its Kane energy 2|p|²/m is under 0.01 eV. The first transition at that point whose mean Kane energy is 1 eV or more lies 1.56 eV higher.", "Direct absorption that is under 1 per μm, but can still matter in a thick piece, begins at the least direct gap of 2.00 eV.", "Some polarisation reaches 1 per μm at 3.10 eV, and at 3.26 eV all of them do, a spread of 0.16 eV. By axis, it is first reached at 3.26 eV along a, 3.10 eV along b and 3.25 eV along c.", "Up to 9 eV, the mean ε₂, smoothed by 0.1 eV, has peaks of 6.1 at 4.0 eV and 6.9 at 8.2 eV.", "Light of 589 nm lies above the direct gap, so the index there is the real part of a complex one, which we haven't tested and which can change fast with the wavelength. The mean index rises by 0.1128 from 656 to 486 nm, for an Abbe number of 13.4, which doesn't count, since the crystal absorbs at or near those wavelengths.", "Sunlight (AM1.5G) offers 15.6 mA/cm² above the band gap of 1.96 eV, of which a film 500 nm thick on a mirror, with no reflection at its front, absorbs 5.3. With only the radiative loss of a perfect absorber with that gap, a film's efficiency would be 7.9%."]}, "run_times": {"this_property": ["HSE06 single point with band energies (16 atoms, 40 k-points, bands at 3 k-points): 23 s on 32 vCPUs (AMD EPYC).", "r²SCAN+rVV10 single point with independent-particle optics (16 atoms, 48 k-points, 24-point k-mesh for the optics, 200 bands, k·p interpolation between the k-points): 67 s on 4 vCPUs (AMD EPYC).", "r²SCAN+rVV10 single point with independent-particle optics (16 atoms, 48 k-points, 1 k-point for the optics, 73 empty bands): 61 s on 4 vCPUs (AMD EPYC).", "Together these used 21 vCPU-minutes."]}}